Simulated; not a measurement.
{"formula": "CuRh2O4", "space_group": "I4_1/amd", "property": "phonon-limited electrical resistivity", "method": {"name": "An attempt at harmonic phonons and their coupling to the electrons by linear response in r²SCAN, without spin–orbit coupling, and then at the Boltzmann equation, whose result our own script scales to the converged plasma energy", "program": "dft", "known_error": "In our tests it gave 0.35 to 1.6 times the measured resistivities of 37 compounds, and typically 0.85 times."}, "notes": ["The DFT code relaxed the crystal again in r²SCAN, where its volume is 0.6% larger and its cell's proportions change by 3%. Linear response gave its harmonic phonons and their coupling to the electrons, on a mesh that stands for a supercell 12 Å wide. The electrons' smearing of 0.4 eV, with which the phonons were calculated, can hide a weak charge-density wave. For the sums over the Fermi surface, the phonons and their coupling were interpolated onto a much denser mesh.", "The remaining notes are on the crystal's structure and ground state.", "A real form can lie above another if it is made at high pressure or temperature. DFT can also misrank two forms, as r²SCAN puts rutile above anatase, and hcp Co above bcc.", "r²SCAN binds monovalent Cu in oxides too weakly against divalent Cu and the metal, by about 0.1 eV for each Cu atom in our test against measurement. So it makes Cu₂O unstable against CuO and Cu, though the real one is stable.", "Without a U, r²SCAN can turn an insulating oxide or halide with moments into a metal.", "r²SCAN can give a metal moments that are too large, or that the real one lacks, and can choose the wrong order."], "caution": "Some of these results are doubtful; see the notes after them.", "structure": {"origin_choice": 2, "cell": {"a": 6.155, "c": 8.045}, "sites": [["Cu", "4a", 0, 0.75, 0.125], ["Rh", "8d", 0, 0, 0.5], ["O", "16h", 0, 0.0326, 0.2473]], "relaxed_in": "r²SCAN", "starting_structure": "a measured one from the Crystallography Open Database"}, "values": {"resistivity_300K_microohm_cm": null}, "ground_state": {"method": "r²SCAN", "program": "dft", "energy_above_hull_meV_per_atom": 19, "magnetic_order": "ferromagnetic"}, "notes_on_the_results": {"notes": ["No value is given. The ground state has moments, which a run in PBEsol didn't keep, and this calculation is of the crystal without them.", "The run for the linear response has 4.2 times as many states at the Fermi level as the ground state's, so its coupling could be that of another state. Relaxed again, its volume is 0.6% larger and its cell's proportions change by 3%. Its electrons' mean free path would be only a few atomic spacings, where the Boltzmann equation fails. The run's numbers follow all the same. They may be far off.", "By the Boltzmann equation, phonons give a perfect crystal 351 μΩ cm at 300 K, as the inverse of its mean conductivity. It is 375 in the plane of a and b, and 311 along c.", "Carriers, in r²SCAN: a plasma energy of 1.53 eV, 1.40 states per eV per atom at the Fermi level, and a root mean square speed of 0.08 × 10⁶ m/s. The plasma energy is a root mean square over directions. It is 1.48 in the plane of a and b, and 1.64 along c. The density of states is averaged over much less than 0.1 eV, and a mean over that range differs from it.", "Scattering: λ = 0.84, and λ_tr = 0.89 with each collision counted by how much it turns the current. Half of λ_tr comes from phonons under 25.4 meV. The lifetime, by Drude's formula, is 5.92 fs.", "In μΩ cm, the resistivity is 1207 λ_tr over the square of the plasma energy in eV, times 0.86 for how fully 300 K excites the phonons, and times 0.90 for the rest: the current favours the states that scatter least, and the bands change within kT of the Fermi level. With only the temperature and the phonons' excitation changed, as in Ziman's formula, it rises by 0.421% per K at 300 K, and falls to 39.9 μΩ cm at 77 K, where that formula errs high. Half of the resistivity at 77 K comes from phonons under 14.7 meV.", "The mean free path, weighted by the current, is 0.596 nm. That is so short that a real crystal's resistivity would begin to saturate, below this value. A square wire 8 nm wide along c, the best of three directions at right angles, would have 323 μΩ cm, if its walls scatter every electron diffusely. Wires in other directions may differ: in our two tests on cubic metals, they gave up to 7% more in NiAl, and about twice as much in ReO₃.", "By Drude's formula, the resistivity is scaled from the plasma energy on the Fermi surface's mesh to the converged one. The mean free path isn't scaled, and its change with the mesh isn't given. With an eighth of the points on the mesh for the Fermi surface, the resistivity comes out within 1%, and the wire's differs by 1%. The density of states on the mesh for the Fermi surface is 7% above the converged one, so λ is probably about as much too high. The figure that is given for the states at the Fermi level is the converged one, and not the mesh's. There were 2 runs, in which the phonons' mesh, the k-points and the Fermi surface's mesh stood for supercells of the following widths. At 12, 36 and 83 Å, the Fermi surface wasn't well resolved, and λ was 0.84. The run at 12, 36 and 119 Å gave this result. The phonons' own mesh wasn't refined.", "The Fermi level lies on a narrow peak, where the density of states is 47% above its mean over about 0.2 eV either way. The smeared phonons don't feel that peak, and scattering would wash it out, so λ may be too high.", "The remaining notes are on the crystal's structure and ground state.", "The crystal lies 19 meV per atom above another structure of this formula, one built by analogy with a form of NaRh₂O₄, in space group Pnma."]}, "run_times": {"this_property": ["r²SCAN single point, 2 runs (14 atoms): 10 s (75 k-points) and 31 s (600 k-points) on 4 vCPUs (Intel Xeon).", "r²SCAN relaxation (14 atoms, 7×7×7 k-mesh, 6 steps): 15 s on 16 vCPUs (Intel Xeon).", "r²SCAN DFPT electron–phonon coupling with its ground state, Boltzmann resistivity and Eliashberg equations, 2 runs (14 atoms, 6×6×6 k-mesh, 2×2×2 q-mesh): 31 min (14×14×14 fine k- and q-mesh) and 38 min (20×20×20 fine k- and q-mesh) on 60 vCPUs (Intel Xeon).", "Together these used 70 vCPU-hours."]}}